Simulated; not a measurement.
{"formula": "Zn4GaSn", "space_group": "F-43m", "property": "relaxed structure and formation energy", "method": {"name": "r²SCAN", "program": "dft", "known_error": "On alloys and other crystals with few anions or none in our tests, it missed measured formation enthalpies by 0.05 eV per atom and volumes by 1.5% on average. Its competing phases and elements may have used any of our builds. Put on one zero, their energies agreed within 0.13 meV per atom in nine of ten, but about one magnetic run in fifty ended in another state."}, "notes": ["A learned potential took the relaxation's first steps, and DFT finished it. No distortion of lower symmetry was looked for, except any that an order of spins or orbitals brings, so the crystal may be unstable against one.", "The values with spin–orbit coupling rest on a further run, with no atom moved. All the others leave it out.", "The hull is built from a list of measured and predicted phases of these elements, in the same method. Most of those were relaxed by a learned potential and then loosely by DFT, which in a few left the potential's cell as it was.", "The states at the Fermi level are averaged over about 0.1 eV.", "The formation energy is relative to hcp Zn, α-Ga and grey Sn.", "Our list of phases has no other structure of this formula, so none was compared.", "r²SCAN puts grey tin, the reference for Sn, about 0.1 eV per atom too far below white tin, the metal (against the real difference in Mehl et al., arXiv:2010.07168). So a metal's formation energy can be about 0.1 eV too high for each Sn atom, as our fit to measured intermetallics also finds, with a wide scatter. That changes its energy above the hull only where elemental Sn is a competing phase."], "values": {"formation_energy_eV_per_atom": 0.169, "energy_above_hull_meV_per_atom": 169, "cohesive_energy_eV_per_atom": 1.83, "band_gap_eV": 0.0, "states_at_fermi_level_per_eV_per_atom": 0.33, "unenhanced_sommerfeld_coefficient_mJ_per_K2_per_mol_of_atoms": 0.78, "density_g_per_cm3": 7.15, "volume_Å3_per_atom": 17.42, "magnetic_order": "none", "formation_energy_with_spin_orbit_eV_per_atom": 0.171, "band_gap_with_spin_orbit_eV": 0.0, "states_at_fermi_level_with_spin_orbit_per_eV_per_atom": 0.33, "dimensions_of_bonding": 3, "is_polar": false, "nearest_neighbours_Å": {"Zn–Zn": 2.63, "Zn–Ga": 3.1, "Zn–Sn": 3.1}, "neighbours": {"Zn": "6 Zn (3 at 2.63 and 3 at 2.66 Å), 3 Ga at 3.10 Å and 3 Sn at 3.10 Å [icosahedron]", "Ga": "12 Zn at 3.10 Å and 4 Sn at 3.24 Å", "Sn": "12 Zn at 3.10 Å and 4 Ga at 3.24 Å"}, "lowest_mixture_of_other_formulas": [{"formula": "Zn", "share_of_atoms": 0.667}, {"formula": "Ga", "share_of_atoms": 0.167}, {"formula": "Sn", "share_of_atoms": 0.167}], "energy_above_that_mixture_meV_per_atom": 169}, "structure": {"cell": {"a": 7.478}, "sites": [["Zn", "16e", 0.6256, 0.6256, 0.6256], ["Ga", "4a", 0, 0, 0], ["Sn", "4c", 0.25, 0.25, 0.25]], "relaxed_in": "r²SCAN", "before_relaxation": {"source": "a calculated one from the Alexandria database", "space_group": "F-43m", "cell": {"a": 7.592}, "sites": [["Zn", "16e", 0.6254, 0.6254, 0.6254], ["Ga", "4a", 0, 0, 0], ["Sn", "4c", 0.25, 0.25, 0.25]]}}, "notes_on_the_results": {"notes": ["No lower state came from starting with parallel spins."]}, "run_times": {"relaxation_and_ground_state": ["The learned potential PET-MAD, first guess at the structure, which DFT may not use (6 atoms): 17 s on 4 vCPUs (AMD EPYC).", "r²SCAN single point, 4 runs (6 atoms): from 6 s (7×7×7 k-mesh, light settings) to 12 s (7×7×7 k-mesh, spin-polarised, light settings) on 4 vCPUs, summing to 36 s.", "r²SCAN relaxation, 2 runs (6 atoms): 8 s (7×7×7 k-mesh, 5 steps) and 14 s (1,024 k-points, 4 steps) on 4 vCPUs (AMD EPYC).", "r²SCAN single point with band energies (6 atoms, 432 k-points, bands at 83 k-points): 8 s on 4 vCPUs (AMD EPYC).", "r²SCAN single point with density of states (6 atoms, 6×6×6 k-mesh, 12×12×12 k-mesh for the density of states): 10 s on 4 vCPUs (AMD EPYC).", "r²SCAN+SOC single point with density of states (6 atoms, 6×6×6 k-mesh, 12×12×12 k-mesh for the density of states): 8 s on 16 vCPUs (AMD EPYC).", "Together these used 8.3 vCPU-minutes."]}}